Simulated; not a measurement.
{"formula": "Ba3SnO", "space_group": "Imma", "property": "relaxed structure and formation energy", "method": {"name": "r²SCAN+rVV10", "program": "dft", "known_error": "On compounds with a large volume per atom in our tests, it missed measured formation enthalpies by 0.06 eV per atom and volumes by 1.7% on average. Its competing phases and elements may have used one too. Put on one zero, their energies agreed within 0.13 meV per atom in nine of ten, but about one magnetic run in fifty ended in another state."}, "notes": ["A learned potential took the relaxation's first steps, and DFT finished it. No distortion of lower symmetry was looked for, except any that an order of spins or orbitals brings, so the crystal may be unstable against one.", "The values with spin–orbit coupling rest on a further run, with no atom moved. All the others leave it out.", "The hull is built from a list of measured and predicted phases of these elements, in the same method. Most of those were relaxed by a learned potential and then loosely by DFT, which in a few left the potential's cell as it was.", "The states at the Fermi level are averaged over about 0.1 eV.", "A label such as Ba1 counts that element's sites, in the structure's order.", "The formation energy is relative to bcc Ba, grey Sn and O₂ molecules."], "caution": "Some of these results are doubtful; see the notes after them.", "structure": {"cell": {"a": 7.686, "b": 10.868, "c": 7.695}, "sites": [["Ba", "4e", 0, 0.25, 0.0211], ["Ba", "8g", 0.25, 0.5106, 0.25], ["Sn", "4e", 0, 0.25, 0.5002], ["O", "4a", 0, 0, 0]], "relaxed_in": "r²SCAN+rVV10", "before_relaxation": {"source": "a guess, made by putting other elements into another crystal's structure, and relaxing or resizing it with learned potentials", "space_group": "Pnma", "cell": {"a": 7.716, "b": 10.921, "c": 7.707}, "sites": [["Ba", "4c", 0.001, 0.25, 0.0275], ["Ba", "8d", 0.2381, 0.0138, 0.7378], ["Sn", "4c", 0.4973, 0.25, 0.9995], ["O", "4a", 0, 0, 0]]}}, "values": {"formation_energy_eV_per_atom": -1.675, "energy_above_hull_meV_per_atom": 0, "cohesive_energy_eV_per_atom": 4.27, "band_gap_eV": 0.0, "states_at_fermi_level_per_eV_per_atom": 0.02, "unenhanced_sommerfeld_coefficient_mJ_per_K2_per_mol_of_atoms": 0.05, "density_g_per_cm3": 5.65, "volume_Å3_per_atom": 32.14, "magnetic_order": "none", "formation_energy_with_spin_orbit_eV_per_atom": -1.677, "band_gap_with_spin_orbit_eV": 0.0, "states_at_fermi_level_with_spin_orbit_per_eV_per_atom": 0.005, "dimensions_of_bonding": 3, "is_polar": false, "nearest_neighbours_Å": {"Ba–O": 2.72, "Ba–Sn": 3.69}, "neighbours": {"Ba1": "2 O at 2.72 Å (173° apart), 4 Sn (1 at 3.69, 2 at 3.85 and 1 at 4.01 Å) and 8 Ba at 3.85 Å", "Ba2": "2 O at 2.72 Å (175° apart), 4 Sn (2 at 3.76 and 2 at 3.93 Å) and 8 Ba (2 at 3.84 and 6 at 3.85 Å)", "Sn": "12 Ba at 3.69 to 4.01 Å [cuboctahedron]", "O": "6 Ba at 2.72 Å [OBa₆ octahedron]"}, "lowest_mixture_of_other_formulas": [{"formula": "Ba2Sn", "space_group": "Pnma", "share_of_atoms": 0.6, "formation_energy_eV_per_atom": -0.788, "structure_is_from": "the Materials Project"}, {"formula": "BaO", "space_group": "Fm-3m", "share_of_atoms": 0.4, "formation_energy_eV_per_atom": -2.831, "structure_is_from": "the Materials Project"}], "energy_above_that_mixture_meV_per_atom": -70}, "measured": ["Measured at an unlisted temperature, in space group Pm-3m: a = 5.448 Å (Widera and Schäfer, Materials Research Bulletin 15, 1805, 1980; COD 1525465). The relaxed volume is 0.6% smaller. The relaxed crystal is less symmetric than the measured one: its atoms are displaced by up to 0.16 Å. The measured crystal has half as many atoms in its primitive cell.", "Measured on Ba3SnO (Pm-3m): volume 32.34 Å³/atom (diffraction)."], "notes_on_the_results": {"notes": ["The crystal's relaxation began in space group Pnma with 20 atoms in the primitive cell, and ended within 0.03 Å of the higher symmetry of space group Imma.", "Another structure of this formula, a measured one (COD 1525465) in space group Pm-3m, lies 1 meV per atom above the crystal, which counts as a tie, and has nearly the same volume.", "No moments survive from a start with parallel spins.", "It has no gap, as the valence and conduction bands overlap, by at least 0.24 eV.", "With spin–orbit coupling it has no gap, as the valence and conduction bands touch. Without it there is none, as they overlap by at least 0.24 eV.", "Its bands, in r²SCAN+rVV10, touch or overlap only slightly, and that functional can close a real gap."]}, "run_times": {"relaxation_and_ground_state": ["The learned potential PET-MAD, first guess at the structure, which DFT may not use (20 atoms): 9 s on 4 vCPUs (AMD EPYC).", "r²SCAN+rVV10 single point, 5 runs: from 9 s (20 atoms, 72 k-points, light settings) to 19 s (20 atoms, 72 k-points, spin-polarised, light settings) on 16 vCPUs (AMD EPYC), summing to 60 s.", "r²SCAN+rVV10 single point, 2 runs (10 atoms): 6 s (3×3×3 k-mesh, spin-polarised) and 9 s (5×5×5 k-mesh, light settings) on 4 vCPUs (AMD EPYC).", "r²SCAN+rVV10 relaxation, 3 runs: from 7 s (10 atoms, 5×5×5 k-mesh, 2 steps) to 26 s (20 atoms, 72 k-points, 6 steps) on 16 vCPUs (AMD EPYC), summing to 45 s.", "r²SCAN+rVV10 single point with band energies, 3 runs (10 atoms, 5×5×5 k-mesh): from 6 s (bands at 21 k-points) to 17 s (bands at 370 k-points) on 16 vCPUs (AMD EPYC), summing to 32 s.", "r²SCAN+rVV10 single point with density of states (10 atoms, 4×4×4 k-mesh, 8×8×8 k-mesh for the density of states): 11 s on 16 vCPUs (AMD EPYC).", "r²SCAN+rVV10+SOC single point with density of states (10 atoms, 4×4×4 k-mesh, 8×8×8 k-mesh for the density of states): 85 s on 16 vCPUs (AMD EPYC).", "r²SCAN+rVV10+SOC single point with band energies, 2 runs (10 atoms, 4×4×4 k-mesh): 12 s (bands at 12 k-points) and 12 s (with a search for the band edges over many further k-points) on 16 vCPUs (AMD EPYC).", "Together these used 70 vCPU-minutes."]}}